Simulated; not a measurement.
{"formula": "MnCrI4", "space_group": "C2/m", "property": "electric field gradients and quadrupole couplings", "method": {"name": "r²SCAN+U+rVV10 (U = 1.7 eV on Mn and 1 eV on Cr)", "program": "dft", "known_error": "In our tests on 74 crystals, none a known magnet or with a U, 83 quadrupole couplings lay typically 10% from the measured ones, but small ones can be far off, and in four salts with nearly degenerate d orbitals Fe's Mössbauer splittings were mostly 1.6 to 3 times too large."}, "notes": ["The gradients are for atoms at rest. Vzz is the tensor's principal value of largest size. A coupling is the size of eQVzz/h, for the isotope's tabulated quadrupole moment Q (Stone, IAEA, INDC(NDS)-0833, 2021). A site's number counts its element's sites in the structure's order.", "Spin–orbit coupling is left out, which can move the gradients at and beside I. In our tests it moved some heavy elements' by next to nothing, and Bi's in Bi₂Se₃ by over half.", "The gradients are those of the magnetic state, whose order, uneven filling of the orbitals or slight distortion can give a site a gradient or an asymmetry that the structure's symmetry forbids. Where it makes a site's atoms differ, the largest is given. An NQR line leaves out the hyperfine field of that order, which would split it.", "The remaining notes are on the crystal's structure and ground state.", "In our tests on five chlorides and bromides, the gap in r²SCAN with a U was up to 1.5 eV too narrow.", "r²SCAN+U+rVV10 can choose the wrong magnetic order, or give one to a crystal that really has none."], "caution": "The crystal's structure or ground state is in some doubt; see the notes after the results.", "structure": {"cell": {"a": 15.481, "b": 4.199, "c": 7.016, "beta": 118.48}, "sites": [["Mn", "2a", 0, 0, 0], ["Cr", "2d", 0, 0.5, 0.5], ["I", "4i", 0.123, 0, 0.4563], ["I", "4i", 0.3803, 0, 0.0557]], "relaxed_in": "r²SCAN+U+rVV10 (U = 1.7 eV on Mn and 1 eV on Cr)", "starting_structure": "a calculated one from the Alexandria database"}, "values": {"sites": {"Mn": {"Vzz_1e21_V_per_m2": -2.42, "asymmetry": 0.02, "isotope": "55Mn", "quadrupole_coupling_size_MHz": 19.3, "highest_NQR_line_MHz": 5.79}, "Cr": {"Vzz_1e21_V_per_m2": 8.93, "asymmetry": 0.07, "isotope": "53Cr", "quadrupole_coupling_size_MHz": 32.4, "highest_NQR_line_MHz": 16.2}, "I1": {"Vzz_1e21_V_per_m2": -4.55, "asymmetry": 0.58, "Vzz_axis": "at 73° to its shortest bond (to Mn)", "isotope": "127I", "quadrupole_coupling_size_MHz": 75.6, "highest_NQR_line_MHz": 21.4}, "I2": {"Vzz_1e21_V_per_m2": 12.0, "asymmetry": 0.43, "Vzz_axis": "towards a neighbouring Cr", "isotope": "127I", "quadrupole_coupling_size_MHz": 200, "highest_NQR_line_MHz": 58.1}}}, "ground_state": {"method": "r²SCAN+U+rVV10", "program": "dft", "energy_above_hull_meV_per_atom": 16, "magnetic_order": "ferrimagnetic", "kind_of_order_is_decided_in_this_method": false}, "notes_on_the_results": {"notes": ["By Löwdin's projections, I1's p orbital along the axis of Vzz holds 1.84 electrons, and the two across it 1.81 each on average; I2's p orbital along the axis of Vzz holds 1.73 electrons, and the two across it 1.85 each on average. These counts move charge from anions to cations, so they compare only between sites with like neighbours, and to about 0.03 electron. In our tests an imbalance of under 0.2 electron followed the gradient poorly.", "The remaining notes are on the crystal's structure and ground state.", "The magnetic order is undecided, since the lowest states are too close to rank with confidence.", "The gap depends on the order: in r²SCAN+U+rVV10 and on the same k-points, another state, with opposed spins and no net moment, has a gap that is 0.14 eV wider.", "The electrons with a U may settle in several states, and this is the lowest that a search found in this cell."]}, "run_times": {"this_property": ["r²SCAN+U+rVV10 single point with electric field gradients (6 atoms, 192 k-points, spin-polarised): 21 s on 16 vCPUs (Intel Xeon).", "r²SCAN+U+rVV10 single point (6 atoms, 192 k-points, spin-polarised): 30 s on 16 vCPUs (Intel Xeon).", "Together these used 14 vCPU-minutes."]}}